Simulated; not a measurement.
{"material": "amorphous SiO₂/largely crystalline HfO₂ with an oxide layer of 75% Mo and 25% Pa", "family": "dipole layers between amorphous silica and largely crystalline hafnia", "design": {"dopant": "Pa", "codopant": "Mo", "share": 75}, "added_cations_1e14_per_cm2": {"Mo": 5.44, "Pa": 1.81}, "method": "Learned potentials made this structure. NEP89 quenched the two films, and PET-MAD relaxed them, and then, with every mass set to 25 u, melted the middle of the stack at 5000 K, held it at 3200 K for 4.5 ps, cooled it to 1400 K in 9 ps and then to 100 K, and relaxed it. r²SCAN at 500 eV (PAW, Γ point, dipole correction) then relaxed it for up to 12 steps, towards 0.12 eV/Å. Atoms tagged 0 stayed where the potentials put them, and those tagged 2 moved as one body. The undoped stacks' and crystalline oxides' values were calculated beforehand in the DFT code, with the same PAW files. A threshold shift is the vacuum step of a blank, which is the same stack with a layer of HfO₂, less this stack's.", "check_against_measurements": "This method missed its check: for six elements, differences between mean shifts were 0.32 V off, where 0.25 was allowed and predicting no change gives 0.44. That supports a large change's direction, and not its size. The other quantities are unchecked. No measured shift was compared for Mo. No measured shift was compared for Pa.", "limits": "There is no silicon channel, gate metal or fixed charge, and the layer was put at the interface by hand. The potentials have no explicit long-range electrostatics. PET-MAD's energies favour large dipoles more than r²SCAN's do, so it probably exaggerates differences between layers. The slab's free faces can set its gap. The melt's height is fixed by an assumed volume for each oxide, which the added thickness mostly repeats.", "note": "This is one small glass. Its step scatters from glass to glass by 0.6 to 1.2 V, depending on the layer, so only the mean of many is a prediction. A state's shares are as the DFT code divides it among the atoms, and another division would give other shares.", "zero_of_the_shifts": "The blank only adds HfO₂ to HfO₂, which should shift nothing, yet its vacuum step lies 0.26 ± 0.05 V from that of the stack with no layer, for an unknown cause. So the zero of these shifts is unsure by about that much, and those from the blank were mostly more negative than the measured ones. This layer's mean shift is negative from the blank and positive from the stack with no layer, so the calculation doesn't show which way it moves a threshold.", "threshold_shift_of_all_cells_V": {"mean": -0.238, "standard_error": 0.08, "cells": 124, "mean_from_the_stack_with_no_layer": 0.026}, "r2SCAN": {"vacuum_step_hafnia_less_silica_eV": -2.015, "slab_gap_eV": 3.016, "highest_filled_state_shares": {"O": 0.91, "Si": 0.02, "Hf": 0.0, "Pa": 0.06, "Mo": 0.01}, "lowest_empty_state_shares": {"O": 0.36, "Si": 0.0, "Hf": 0.07, "Pa": 0.0, "Mo": 0.56}, "threshold_shift_V": 0.371, "largest_force_left_eV_per_angstrom": 0.195, "dopants": {"Mo": {"effective_coordination_number": 3.94, "oxygen_bond_angstrom": 1.787, "share_of_its_oxygens_on_Si": 0.15, "share_of_its_oxygens_on_Hf": 0.42}, "Pa": {"effective_coordination_number": 5.12, "oxygen_bond_angstrom": 2.156, "share_of_its_oxygens_on_Si": 0.2, "share_of_its_oxygens_on_Hf": 0.4}}, "Si_O_Si_bridges": 45, "oxygens_on_one_Si": 6, "O_O_bonds": 0}, "structure_from_the_learned_potentials": {"cell_angstrom": [10.5, 10.5, 31.0], "elements": "O O O O O O Si Si Si O O O Si O Si Si Si Si O O O O O Si O O O Si O O Si O O O Si O O O Si O O Si O O O O O Si Si O Si O O O O O Si O O Si O Si O Si Si Si O O Si O O O O Hf Hf O Hf Hf O O Hf O O O Hf O O O O O O O Hf O Hf O O O O O Hf Hf O O O Hf Hf Hf O Hf O Hf O O O Hf O Hf O O O O O Hf O O O O O Hf O O Hf O Hf O O O Hf O O Hf Hf O O O O Pa O Mo O O O Mo O O O Mo O O O O O Mo O O O O Mo Pa O O O Mo O", "tags": "1100110000001101000110000111010110110110110000010000101110000101010101111222211212222121212221212122212221121111211212122121111222121111111122121111111111111111111111111111111", "positions_angstrom": [[8.278, 4.373, 12.106], [3.461, 5.594, 11.11], [2.245, 6.961, 6.17], [9.739, 0.756, 5.383], [0.306, 1.095, 11.057], [6.205, 0.135, 10.899], [4.377, 3.445, 6.951], [8.325, 4.834, 6.731], [2.793, 5.748, 7.098], [3.972, 4.904, 6.319], [1.731, 2.239, 9.021], [9.006, 8.667, 5.711], [3.76, 0.136, 13.578], [4.2, 9.55, 12.434], [6.05, 4.673, 8.959], [6.328, 0.944, 12.341], [5.438, 9.182, 6.787], [8.047, 7.608, 6.508], [8.058, 1.578, 7.154], [1.701, 3.178, 11.488], [3.837, 8.014, 10.4], [2.16, 9.079, 7.92], [0.265, 2.458, 6.96], [9.608, 6.411, 8.742], [4.755, 3.789, 8.511], [7.255, 4.045, 9.87], [5.894, 9.48, 17.918], [0.409, 10.025, 11.366], [3.973, 8.956, 6.112], [0.536, 6.84, 15.42], [6.451, 1.424, 7.031], [6.387, 2.519, 11.961], [3.433, 3.916, 13.212], [10.213, 9.863, 7.59], [8.711, 4.384, 10.55], [9.903, 3.336, 10.15], [1.187, 9.284, 5.513], [5.555, 6.052, 9.624], [2.233, 2.882, 12.984], [9.506, 5.06, 7.844], [9.291, 5.887, 10.233], [3.992, 5.34, 12.653], [5.422, 9.258, 8.43], [1.712, 4.614, 7.57], [3.032, 2.526, 6.837], [6.487, 8.022, 6.381], [5.645, 2.652, 6.319], [4.014, 6.515, 9.888], [9.346, 2.083, 6.294], [3.34, 6.514, 8.41], [2.411, 8.58, 6.384], [6.914, 4.845, 7.578], [6.995, 9.868, 15.417], [8.411, 7.38, 8.117], [1.904, 9.495, 11.606], [3.026, 9.674, 14.655], [0.776, 2.473, 10.376], [0.404, 7.352, 8.513], [8.251, 6.157, 5.794], [1.647, 2.975, 7.592], [6.047, 0.08, 6.228], [3.41, 9.394, 11.061], [5.942, 1.275, 8.564], [6.794, 3.941, 12.621], [10.173, 9.781, 5.969], [5.376, 0.054, 9.475], [8.738, 3.546, 5.81], [3.823, 0.074, 10.004], [0.667, 8.96, 8.534], [5.619, 5.063, 12.503], [8.076, 8.04, 13.758], [2.699, 1.342, 13.206], [2.172, 4.276, 22.018], [2.135, 4.405, 24.085], [9.132, 4.399, 24.091], [0.383, 0.263, 23.793], [0.389, 6.988, 25.186], [7.449, 7.887, 21.391], [5.661, 9.349, 21.865], [7.386, 5.514, 23.806], [7.944, 2.676, 17.959], [7.386, 0.265, 23.8], [5.638, 5.845, 25.617], [0.368, 2.985, 23.602], [3.885, 1.735, 25.186], [2.364, 6.01, 18.014], [2.133, 0.595, 25.603], [5.626, 3.881, 21.796], [5.632, 3.033, 25.57], [4.295, 7.823, 16.453], [2.144, 8.288, 25.549], [3.902, 8.237, 23.597], [0.38, 1.737, 25.185], [1.334, 8.645, 16.911], [3.893, 6.99, 25.185], [6.922, 6.834, 19.493], [9.139, 8.286, 25.563], [2.24, 9.175, 21.923], [2.139, 5.848, 25.609], [2.127, 3.035, 25.552], [5.639, 9.65, 24.081], [0.238, 8.178, 21.491], [9.135, 0.59, 25.611], [3.888, 0.265, 23.791], [5.643, 8.287, 25.561], [7.585, 2.957, 21.463], [5.737, 10.447, 19.879], [5.638, 4.399, 24.094], [3.955, 9.261, 19.898], [3.694, 2.942, 21.45], [0.37, 9.778, 20.18], [4.091, 8.051, 21.52], [5.63, 0.59, 25.608], [1.876, 1.791, 21.323], [5.134, 5.738, 18.142], [7.382, 1.736, 25.193], [1.877, 0.555, 18.464], [9.134, 9.649, 24.084], [4.239, 1.232, 20.548], [9.142, 5.843, 25.615], [3.893, 2.986, 23.604], [9.185, 6.992, 21.373], [3.89, 5.512, 23.801], [0.361, 10.36, 17.449], [7.123, 1.1, 20.955], [3.801, 6.406, 20.403], [7.241, 3.762, 19.663], [9.126, 3.033, 25.568], [7.381, 2.983, 23.608], [2.137, 9.654, 24.077], [9.088, 9.491, 21.99], [0.385, 5.511, 23.8], [2.386, 0.115, 20.268], [7.486, 9.311, 19.933], [8.973, 0.142, 20.219], [3.704, 4.093, 19.815], [9.142, 4.204, 22.007], [9.275, 1.072, 18.36], [0.404, 3.278, 21.454], [1.36, 6.804, 20.511], [0.383, 8.236, 23.6], [7.391, 6.99, 25.192], [5.608, 5.363, 20.095], [7.392, 8.234, 23.602], [4.691, 3.533, 15.97], [0.917, 4.187, 19.707], [7.256, 4.457, 17.153], [2.61, 7.683, 15.378], [5.873, 5.98, 15.393], [6.16, 0.405, 16.619], [9.673, 9.664, 15.422], [10.012, 9.636, 12.644], [8.239, 7.167, 16.429], [2.233, 5.469, 19.599], [6.439, 1.31, 18.453], [7.708, 0.445, 13.05], [5.795, 6.722, 21.724], [0.649, 2.987, 15.846], [0.065, 9.308, 9.978], [0.986, 3.238, 14.017], [3.483, 6.497, 13.672], [7.121, 1.994, 16.241], [7.068, 3.695, 14.204], [8.649, 9.591, 13.979], [4.572, 0.73, 16.181], [9.589, 8.842, 18.012], [0.797, 1.232, 15.99], [1.884, 3.71, 16.715], [9.988, 7.388, 16.903], [6.231, 7.244, 17.39], [5.224, 0.887, 13.558], [9.469, 1.938, 20.992], [10.209, 6.146, 18.012], [6.178, 4.28, 15.707], [9.611, 3.339, 16.665]]}, "structure_after_r2SCAN": {"cell_angstrom": [10.5, 10.5, 31.0], "elements": "O O O O O O Si Si Si O O O Si O Si Si Si Si O O O O O Si O O O Si O O Si O O O Si O O O Si O O Si O O O O O Si Si O Si O O O O O Si O O Si O Si O Si Si Si O O Si O O O O Hf Hf O Hf Hf O O Hf O O O Hf O O O O O O O Hf O Hf O O O O O Hf Hf O O O Hf Hf Hf O Hf O Hf O O O Hf O Hf O O O O O Hf O O O O O Hf O O Hf O Hf O O O Hf O O Hf Hf O O O O Pa O Mo O O O Mo O O O Mo O O O O O Mo O O O O Mo Pa O O O Mo O", "tags": "1100110000001101000110000111010110110110110000010000101110000101010101111222211212222121212221212122212221121111211212122121111222121111111122121111111111111111111111111111111", "positions_angstrom": [[8.441, 4.34, 12.131], [3.624, 5.648, 11.2], [2.245, 6.961, 6.17], [9.739, 0.756, 5.383], [0.179, 1.12, 11.031], [6.444, 0.012, 10.857], [4.377, 3.445, 6.951], [8.325, 4.834, 6.731], [2.793, 5.748, 7.098], [3.972, 4.904, 6.319], [1.731, 2.239, 9.021], [9.006, 8.667, 5.711], [4.093, 0.061, 13.578], [4.266, 9.418, 12.436], [6.05, 4.673, 8.959], [6.683, 0.774, 12.314], [5.438, 9.182, 6.787], [8.047, 7.608, 6.508], [8.058, 1.578, 7.154], [1.83, 3.018, 11.487], [3.776, 8.049, 10.337], [2.16, 9.079, 7.92], [0.265, 2.458, 6.96], [9.608, 6.411, 8.742], [4.755, 3.789, 8.511], [7.277, 4.081, 9.894], [6.896, 9.482, 18.106], [0.468, 10.068, 11.317], [3.973, 8.956, 6.112], [1.368, 7.03, 15.568], [6.451, 1.424, 7.031], [6.738, 2.36, 11.975], [3.564, 3.891, 13.195], [10.213, 9.863, 7.59], [8.756, 4.405, 10.55], [9.995, 3.414, 10.14], [1.187, 9.284, 5.513], [5.571, 6.075, 9.59], [2.46, 2.764, 12.94], [9.506, 5.06, 7.844], [9.289, 5.92, 10.238], [4.24, 5.282, 12.686], [5.422, 9.258, 8.43], [1.712, 4.614, 7.57], [3.032, 2.526, 6.837], [6.487, 8.022, 6.381], [5.645, 2.652, 6.319], [4.039, 6.543, 9.887], [9.346, 2.083, 6.294], [3.34, 6.514, 8.41], [2.411, 8.58, 6.384], [6.914, 4.845, 7.578], [7.509, 9.663, 15.5], [8.411, 7.38, 8.117], [2.017, 9.768, 11.492], [3.631, 9.686, 14.847], [0.795, 2.46, 10.379], [0.404, 7.352, 8.513], [8.251, 6.157, 5.794], [1.647, 2.975, 7.592], [6.047, 0.08, 6.228], [3.498, 9.444, 11.041], [5.942, 1.275, 8.564], [7.016, 3.79, 12.674], [10.173, 9.781, 5.969], [5.518, 0.028, 9.491], [8.738, 3.546, 5.81], [4.012, 0.149, 10.084], [0.667, 8.96, 8.534], [5.821, 4.875, 12.504], [8.445, 7.765, 13.782], [3.039, 1.28, 13.236], [3.355, 4.31, 22.176], [3.338, 4.418, 24.245], [10.335, 4.412, 24.251], [1.586, 0.277, 23.954], [1.592, 7.002, 25.346], [8.587, 7.913, 21.513], [6.849, 9.351, 22.041], [8.589, 5.527, 23.966], [8.896, 2.64, 18.074], [8.589, 0.278, 23.96], [6.841, 5.858, 25.778], [1.571, 2.998, 23.762], [5.088, 1.749, 25.346], [3.418, 5.969, 18.191], [3.336, 0.609, 25.763], [6.812, 3.925, 21.973], [6.835, 3.046, 25.731], [5.093, 7.864, 16.68], [3.346, 8.302, 25.71], [5.105, 8.251, 23.758], [1.583, 1.75, 25.345], [2.24, 8.769, 17.104], [5.096, 7.004, 25.346], [7.901, 6.97, 19.605], [10.342, 8.299, 25.723], [3.395, 9.185, 22.088], [3.342, 5.862, 25.769], [3.33, 3.048, 25.712], [6.842, 9.663, 24.242], [1.407, 8.217, 21.616], [10.338, 0.604, 25.771], [5.091, 0.278, 23.952], [6.846, 8.3, 25.721], [8.769, 3.021, 21.62], [6.882, 10.47, 20.05], [6.841, 4.413, 24.254], [5.121, 9.275, 20.103], [4.885, 2.974, 21.632], [1.533, 9.803, 20.198], [5.275, 8.043, 21.694], [6.833, 0.603, 25.769], [3.065, 1.82, 21.542], [6.22, 5.703, 18.28], [8.586, 1.75, 25.353], [3.178, 0.677, 18.71], [10.337, 9.663, 24.244], [5.417, 1.237, 20.802], [10.344, 5.856, 25.775], [5.096, 2.999, 23.765], [10.343, 7.058, 21.465], [5.093, 5.526, 23.961], [1.562, 10.492, 17.871], [8.281, 1.181, 21.08], [4.958, 6.435, 20.547], [8.368, 3.808, 19.799], [10.329, 3.047, 25.729], [8.584, 2.996, 23.768], [3.34, 9.668, 24.238], [10.31, 9.537, 22.145], [1.588, 5.524, 23.96], [3.599, 0.157, 20.503], [8.632, 9.379, 20.112], [10.1, 0.219, 20.429], [4.876, 4.102, 19.988], [10.337, 4.26, 22.158], [10.4, 1.263, 18.657], [1.579, 3.284, 21.637], [2.505, 6.799, 20.693], [1.586, 8.249, 23.76], [8.594, 7.004, 25.353], [6.766, 5.387, 20.223], [8.595, 8.248, 23.763], [5.432, 3.623, 16.435], [2.084, 4.154, 19.858], [8.141, 4.292, 17.133], [3.406, 7.676, 15.574], [6.646, 6.028, 15.564], [7.027, 0.376, 16.746], [10.167, 9.407, 15.281], [10.226, 9.471, 12.585], [9.082, 7.224, 16.665], [3.375, 5.454, 19.788], [7.413, 1.322, 18.595], [8.006, 0.209, 13.044], [6.971, 6.719, 21.907], [1.404, 2.947, 15.888], [0.105, 9.296, 9.977], [1.242, 3.005, 14.042], [3.973, 6.426, 13.812], [8.155, 1.773, 16.327], [7.278, 3.529, 14.264], [8.982, 9.336, 13.995], [5.451, 0.843, 16.438], [10.455, 9.18, 18.048], [1.724, 1.233, 16.286], [2.682, 3.926, 16.352], [10.819, 7.672, 17.037], [7.063, 7.33, 17.479], [5.567, 0.711, 13.509], [10.641, 1.923, 21.344], [11.187, 6.539, 18.218], [6.86, 4.305, 15.874], [10.5, 3.384, 16.856]]}, "run_times": ["melt and quench of 2 cells with the learned potential PET-MAD, 64 runs (175 atoms): 2,319 to 5,600 s each on 4 vCPUs (AMD EPYC, Intel Xeon).", "r²SCAN relaxation, 127 runs (175 atoms): 278 to 2,631 s each on 16 vCPUs (AMD EPYC, Intel Xeon).", "HSE06 single point, 4 runs (175 atoms): 526 to 1,227 s each on 16 vCPUs (AMD EPYC, Intel Xeon)."]}